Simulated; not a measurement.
{"formula": "Y8CP3Se3", "space_group": "R-3m", "property": "relaxed structure and formation energy", "method": {"name": "r²SCAN", "program": "dft", "known_error": "On compounds other than oxides and halides in our tests, it missed measured formation enthalpies by 0.06 eV per atom and volumes by 1.6% on average. Its competing phases and elements may have used any of our builds. Put on one zero, their energies agreed within 0.13 meV per atom in nine of ten, but about one magnetic run in fifty ended in another state."}, "notes": ["A learned potential took the relaxation's first steps, and DFT finished it. No distortion of lower symmetry was looked for, except any that an order of spins or orbitals brings, so the crystal may be unstable against one.", "The hull is built from a list of measured and predicted phases of these elements, in the same method. Most of those were relaxed by a learned potential and then loosely by DFT, which in a few left the potential's cell as it was.", "In our tests the cohesive energies of 22 transition metals missed by 0.4 eV per atom on average, and a compound carries its elements' errors in proportion.", "The states at the Fermi level are averaged over about 0.1 eV.", "A label such as Y1 counts that element's sites, in the structure's order.", "Our list of phases has no other structure of this formula, so none was compared."], "structure": {"cell": {"a": 7.934, "c": 19.87}, "sites": [["Y", "6c", 0, 0, 0.2571], ["Y", "18h", 0.155, 0.845, 0.0723], ["C", "3a", 0, 0, 0], ["P", "9e", 0.5, 0, 0], ["Se", "9d", 0.5, 0, 0.5]], "relaxed_in": "r²SCAN", "before_relaxation": {"source": "a calculated one from the Alexandria database", "space_group": "R-3m", "cell": {"a": 7.951, "c": 19.94}, "sites": [["Y", "6c", 0, 0, 0.2573], ["Y", "18h", 0.1541, 0.8459, 0.0716], ["C", "3a", 0, 0, 0], ["P", "9e", 0.5, 0, 0], ["Se", "9d", 0.5, 0, 0.5]]}}, "values": {"formation_energy_eV_per_atom": -1.684, "energy_above_hull_meV_per_atom": 42, "cohesive_energy_eV_per_atom": 5.57, "band_gap_eV": 0.0, "states_at_fermi_level_per_eV_per_atom": 0.44, "unenhanced_sommerfeld_coefficient_mJ_per_K2_per_mol_of_atoms": 1.03, "density_g_per_cm3": 4.84, "volume_Å3_per_atom": 24.07, "magnetic_order": "none", "dimensions_of_bonding": 3, "is_polar": false, "nearest_neighbours_Å": {"Y–C": 2.57, "Y–P": 2.75, "Y–Se": 2.9}, "neighbours": {"Y1": "3 P at 2.75 Å and 3 Se at 2.91 Å [YP₃Se₃ octahedron, angles 86 to 93°]", "Y2": "1 C at 2.57 Å, 2 P at 2.77 Å, 2 Se at 2.90 Å and 4 Y (2 at 3.58 and 2 at 3.69 Å) [YCP₂Se₂ square pyramid]", "C": "6 Y at 2.57 Å", "P": "6 Y (2 at 2.75 and 4 at 2.77 Å)", "Se": "6 Y (4 at 2.90 and 2 at 2.91 Å)"}, "lowest_mixture_of_other_formulas": [{"formula": "Y3P2Se", "space_group": "P-3m1", "share_of_atoms": 0.4, "formation_energy_eV_per_atom": -2.01, "structure_is_from": "OQMD"}, {"formula": "Y2CSe", "space_group": "R-3m", "share_of_atoms": 0.267, "formation_energy_eV_per_atom": -1.41, "structure_is_from": "Alexandria"}, {"formula": "Y2PSe", "space_group": "R-3m", "share_of_atoms": 0.267, "formation_energy_eV_per_atom": -2.048, "structure_is_by_analogy": true}, {"formula": "Y", "share_of_atoms": 0.067}], "energy_above_that_mixture_meV_per_atom": 42}, "notes_on_the_results": {"notes": ["Through its 3 P and 3 Se, Y1 shares edges with 12 Y, and corners with 6 Y (Y–P/Se–Y 180°). Through its 1 C, 2 P and 2 Se, Y2 shares edges with 8 Y, and corners with 9 Y (Y–P/Se/C–Y 100 to 180°).", "The formation energy is relative to hcp Y (ferromagnetic in r²SCAN, unlike the real metal; the moments lower that metal by about 40 meV per Y atom), graphite, black P (measured enthalpies usually start from red P or else from white P, which lies higher) and trigonal Se.", "No lower state came from starting with parallel or opposed spins."]}, "run_times": {"relaxation_and_ground_state": ["The learned potential PET-MAD, first guess at the structure, which DFT may not use (15 atoms): 23 s on 4 vCPUs (AMD EPYC).", "r²SCAN single point, 6 runs (15 atoms): from 10 s (98 k-points, light settings) to 38 s (98 k-points, spin-polarised, light settings) on 4 vCPUs (AMD EPYC), summing to 2.1 min.", "r²SCAN single point, 5 runs: from 11 s (15 atoms, 320 k-points) to 42 s (30 atoms, 49 k-points, spin-polarised, light settings) on 16 vCPUs (AMD EPYC), summing to 2.1 min.", "r²SCAN relaxation (15 atoms, 5×5×5 k-mesh, 5 steps): 12 s on 16 vCPUs (AMD EPYC).", "r²SCAN single point with band energies (15 atoms, 5×5×5 k-mesh, bands at 90 k-points): 17 s on 16 vCPUs (AMD EPYC).", "Together these used 52 vCPU-minutes."]}}